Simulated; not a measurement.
{"formula": "Sr4Ca3", "space_group": "Immm", "property": "electric field gradients and quadrupole couplings", "method": {"name": "r²SCAN", "program": "dft", "known_error": "In our tests on 74 crystals, 83 quadrupole couplings of various elements lay typically 10% from the measured ones, and within 25% four times in five, though small ones can be far off."}, "notes": ["The gradients are for atoms at rest. Vzz is the tensor's principal value of largest size. A coupling is the size of eQVzz/h, for the isotope's tabulated quadrupole moment Q (Stone, IAEA, INDC(NDS)-0833, 2021). A site's number counts its element's sites in the structure's order."], "caution": "Some of these results are doubtful; see the notes after them.", "structure": {"cell": {"a": 4.589, "b": 4.686, "c": 32.568}, "sites": [["Sr", "4i", 0, 0, 0.2895], ["Sr", "4i", 0, 0, 0.4298], ["Ca", "2a", 0, 0, 0], ["Ca", "4i", 0, 0, 0.1403]], "relaxed_in": "r²SCAN", "starting_structure": "a calculated one from the Alexandria database"}, "values": {"sites": {"Sr1": {"Vzz_1e21_V_per_m2": 0.31, "asymmetry": 0.58, "isotope": "87Sr", "quadrupole_coupling_size_MHz": 2.32, "highest_NQR_line_MHz": 0.376}, "Sr2": {"Vzz_1e21_V_per_m2": -0.37, "asymmetry": 0.22, "isotope": "87Sr", "quadrupole_coupling_size_MHz": 2.74, "highest_NQR_line_MHz": 0.455}, "Ca1": {"Vzz_1e21_V_per_m2": -0.09, "asymmetry": 0.11, "Vzz_axis": "along b", "isotope": "43Ca", "quadrupole_coupling_size_MHz": 0.092, "highest_NQR_line_MHz": 0.02}, "Ca2": {"Vzz_1e21_V_per_m2": -0.13, "asymmetry": 0.72, "Vzz_axis": "along b", "isotope": "43Ca", "quadrupole_coupling_size_MHz": 0.133, "highest_NQR_line_MHz": 0.027}}}, "ground_state": {"method": "r²SCAN", "program": "dft", "energy_above_hull_meV_per_atom": 10, "magnetic_order": "none"}, "notes_on_the_results": {"notes": ["At Ca1, a coarser mesh of k-points changes the gradient by 9%.", "At Sr1 and Sr2, a coarser mesh of k-points may change the gradient by up to a quarter, or by 0.04 × 10²¹ V/m² where it is small.", "The remaining notes are on the crystal's structure and ground state.", "The crystal's relaxation moved far from the starting structure.", "The crystal's structure is within 0.1 Å of space group I4/mmm.", "No moments are counted, by the atomic spheres and the net moment, but the run that gives the ground state's energy is spin-polarised, which the real crystal may not be. Its spin density's absolute value adds up to 0.45 μB per atom. Other results here may be for a state without spin."]}, "run_times": {"this_property": ["r²SCAN single point with electric field gradients, 2 runs (7 atoms): 10 s (576 k-points) and 20 s (1,323 k-points) on 16 vCPUs (AMD EPYC)."]}}